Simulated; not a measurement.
{"formula": "GaAs", "space_group": "P6_3mc", "property": "refractive index and optical absorption", "method": {"name": "r²SCAN by independent particles, moved to HSE06's gap, without excitons, local fields, phonons or spin–orbit coupling", "program": "dft", "known_error": "In our tests on 54 crystals with direct gaps over 1.2 eV, it missed the refractive index measured below the gap by 3% on average, while Abbe numbers were about a quarter too high, and absorption near the edge was often only half the measured."}, "notes": ["The onsets share the error of HSE06's gap. In our tests on 150 semiconductors to which it gave 1 to 4 eV, HSE06 missed the measured gap by 0.3 eV on average, and was up to about 1 eV too narrow in ionic ones."], "caution": "Some of these results are doubtful; see the notes after them.", "values": {"refractive_index_at_long_wavelengths": 3.2, "electronic_permittivity": 10.3, "refractive_index_at_589_nm": 3.59, "refractive_index_at_589_nm_by_polarisation": {"across c": 3.56, "along c": 3.66}, "birefringence_at_long_wavelengths": 0.044, "birefringence_at_589_nm": 0.098, "abbe_number": null, "onset_of_direct_absorption_at_1_per_μm_eV": 1.47, "onset_above_band_gap_eV": 0.12, "onset_of_direct_absorption_at_10_per_μm_eV": 2.78, "direct_absorption_at_589_nm_per_μm": 4.1, "efficiency_of_an_ideal_solar_cell_0.5_μm_thick_by_direct_absorption_percent": 29.3}, "measured": ["Measured on GaAs (zincblende, F-43m): electronic permittivity 10.6 (300 K).", "Measured on GaAs (F-43m): electronic permittivity 10.9 (300 K).", "Measured on GaAs (F-43m): electronic permittivity 10.9 (used at 9-11 um).", "Measured on GaAs (zincblende, F-43m): refractive index 3.6 (single crystal, n0).", "Measured on GaAs (F-43m): refractive index 3.3 (below the gap).", "Measured on GaAs (zincblende, F-43m): refractive index 3.65 (298 K).", "Measured on GaAs (F-43m): refractive index 3.3 (298 K).", "Measured on GaAs (zincblende, F-43m): refractive index 3.3 (300 K).", "Measured on GaAs (F-43m): refractive index 3.42 (single crystal).", "Measured on GaAs (cubic -43m, F-43m): refractive index 3.6."], "structure": {"cell": {"a": 3.994, "c": 6.587}, "sites": [["Ga", "2b", "1/3", "2/3", 0], ["As", "2b", "1/3", "2/3", 0.3739]], "relaxed_in": "r²SCAN", "starting_structure": "a calculated one from the Open Quantum Materials Database"}, "ground_state": {"method": "r²SCAN", "program": "dft", "energy_above_hull_meV_per_atom": 11, "magnetic_order": "none"}, "notes_on_the_results": {"notes": ["Every transition is moved up by 0.38 eV, which makes the least direct gap 1.35 eV, as in HSE06. That is also its band gap.", "The transition across r²SCAN's least direct gap, at Γ, is allowed: its Kane energy 2|p|²/m is 11 eV, as a mean over polarisations (16 across c and 0.00 along c). That is summed over the 2 transitions within about 0.03 eV of the lowest.", "Some polarisation reaches 1 per μm at 1.40 eV, and at 1.57 eV all of them do, a spread of 0.17 eV. By axis, it is first reached at 1.40 eV across c and 1.57 eV along c.", "Up to 8 eV, the mean ε₂, smoothed, has peaks of 26 at 4.4 eV and 16 at 5.8 eV.", "Light of 589 nm lies above the direct gap, so the index there is the real part of a complex one, which we haven't tested and which can change fast with the wavelength. The mean index rises by 0.2787 from 656 to 486 nm, for an Abbe number of 9.3, which doesn't count, since the crystal absorbs at or near those wavelengths.", "Sunlight (AM1.5G) offers 34.7 mA/cm² above the band gap of 1.35 eV, of which a film 500 nm thick on a mirror, with no reflection at its front, absorbs 30.3. With only the radiative loss of a perfect absorber with that gap, a film's efficiency would be 29.3%.", "Spin–orbit coupling, which is left out, narrows the least direct gap by 0.12 eV, and may move the onsets by as much.", "The remaining notes are on the crystal's structure and ground state.", "The crystal lies 11 meV per atom above another structure of this formula, a measured one (COD 9008845) in space group F-43m.", "At its size, the gap in r²SCAN is typically 20 to 40% too narrow, by our tests, and can be under half the real one."]}, "run_times": {"this_property": ["HSE06 single point with band energies (4 atoms, 196 k-points, bands at 1 k-point): 15 s on 16 vCPUs (AMD EPYC).", "r²SCAN single point with independent-particle optics, 2 runs (4 atoms, 486 k-points): 11 s (1 k-point for the optics, 7 empty bands) and 4.3 min (18 empty bands) on 4 vCPUs (Intel Xeon).", "Together these used 22 vCPU-minutes."]}}